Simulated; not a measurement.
{"material": "amorphous Bi₅₅Te₄₅ oxide", "nominal_atomic_percent": {"Bi": 20.18, "O": 63.3, "Te": 16.51}, "how_its_cells_were_made": "The learned potential PET-MAD-S 1.6 cooled 6 melts of about 99 atoms (starting temperature 3700 to 4300 K) at 82 to 96 K/ps, with its pressure corrected to DFT's, to 45% of their starting temperature, and then to 300 K in a few ps. VASP, in r²SCAN+rVV10 without spin, then relaxed each glass's atoms and volume at 0 K. Springs kept the hot anions from pairing. So fast a quench leaves more disorder than a real glass has, and the composition may really crystallise or unmix.", "cell": "Number 6 of 6. One cell's values scatter about the glass's.", "atoms_in_the_cell": {"Bi": 20, "O": 62, "Te": 16}, "structure": {"method": "A learned potential's quench, last relaxed in r²SCAN+rVV10 by our DFT code.", "cubic_cell_side_angstrom": 11.706, "positions_angstrom": {"Bi": [[10.07, 0.86, 5.0], [6.68, 3.95, 10.72], [7.99, 4.06, 3.36], [8.1, 5.85, 6.77], [4.23, 6.18, 1.71], [2.33, 9.18, 8.61], [11.25, 3.81, 6.7], [8.51, 7.48, 0.66], [0.63, 7.46, 0.34], [0.32, 0.66, 8.48], [5.66, 8.55, 9.85], [8.22, 2.21, 7.95], [2.77, 0.12, 5.17], [8.22, 0.91, 1.96], [2.2, 6.61, 6.1], [10.08, 9.48, 2.97], [1.6, 3.15, 11.05], [2.18, 9.0, 3.32], [3.24, 10.51, 0.06], [9.26, 8.94, 9.04]], "O": [[9.55, 6.67, 8.59], [5.35, 3.64, 0.87], [1.46, 5.33, 1.02], [8.41, 2.91, 1.45], [7.35, 9.92, 8.17], [11.64, 6.08, 6.95], [1.26, 1.6, 3.97], [3.22, 1.92, 0.1], [3.27, 3.66, 2.4], [5.92, 7.37, 7.96], [1.8, 9.14, 1.24], [2.66, 5.89, 3.32], [0.83, 2.75, 1.5], [6.67, 4.81, 5.45], [6.41, 7.39, 1.4], [10.32, 11.18, 9.58], [5.56, 5.64, 3.25], [2.79, 7.19, 8.07], [6.18, 0.8, 0.82], [5.11, 6.31, 10.24], [8.69, 0.36, 0.0], [4.36, 9.81, 8.06], [9.03, 10.71, 4.45], [9.42, 5.3, 4.98], [0.49, 10.74, 3.49], [11.41, 4.3, 8.83], [11.25, 8.51, 4.76], [10.53, 0.92, 2.65], [6.29, 2.18, 6.48], [2.21, 4.53, 6.58], [8.69, 2.27, 4.42], [10.07, 5.05, 2.38], [1.29, 2.31, 7.33], [5.36, 9.81, 0.65], [7.93, 9.51, 1.68], [4.8, 11.38, 10.22], [3.33, 8.79, 10.55], [7.77, 8.11, 10.5], [8.79, 3.54, 10.23], [4.18, 8.17, 2.52], [11.55, 8.7, 7.89], [0.4, 1.54, 10.36], [8.5, 0.18, 6.65], [4.85, 11.44, 6.08], [9.12, 7.54, 3.46], [10.63, 9.07, 11.4], [4.08, 1.73, 4.64], [1.12, 10.55, 10.54], [3.19, 0.73, 8.11], [8.07, 5.22, 0.34], [6.63, 4.78, 8.42], [6.11, 2.76, 3.57], [10.43, 1.82, 7.6], [6.72, 1.72, 9.98], [10.54, 5.89, 11.07], [11.42, 7.56, 2.16], [3.06, 3.55, 9.23], [3.3, 10.8, 3.41], [1.74, 9.43, 6.14], [9.27, 9.06, 6.66], [4.39, 6.33, 5.78], [9.04, 4.03, 7.19]], "Te": [[10.55, 6.3, 3.73], [3.05, 2.99, 7.46], [0.71, 0.73, 2.42], [1.5, 4.36, 2.65], [6.04, 9.09, 2.24], [7.78, 10.16, 6.27], [4.39, 2.23, 1.59], [4.98, 5.82, 8.4], [11.53, 9.63, 6.24], [4.91, 11.63, 8.11], [4.9, 4.78, 4.79], [11.12, 10.93, 11.27], [6.82, 0.06, 10.9], [9.73, 4.22, 0.07], [11.36, 6.2, 8.87], [5.93, 1.28, 4.88]]}}, "density": {"method": "The volume that VASP's r²SCAN+rVV10 gave after the learned potential's quench.", "known_error": "It was 4% from the measured density (root mean square) in 45 oxide glasses and dense films.", "g_per_cm3": 7.47}, "thermal_conductivity": {"method": "Calculated by the harmonic theory of Allen and Feldman, in r²SCAN+rVV10 without spin, by our plane-wave PAW DFT code. That relaxed the cell's atoms again at its volume, to 0.003 eV/Å, and found its force constants by perturbation theory, at 500 eV and Γ. They were interpolated to 4×4×4 wavevectors, with the long-ranged forces of the Born charges. A mode's diffusivity sums its couplings to the others by the heat flux, and we gave that sum's delta function a Gaussian's standard deviation of 0.8 meV, which is four spacings of the lower half of the modes. The modes have Bose–Einstein statistics, and the structure is frozen at every temperature. Anharmonicity, the long free paths of sound waves, any electrons' heat and a film's interfaces are left out.", "known_error": "It usually reads low, and it failed its check on films. For about 55 bulk oxide glasses at room temperature, it gave a median 0.8 of the measured value, and 0.65 to 1.1 for eight in ten. About a quarter of those were measured as diffusivities, which we multiplied by our own heat capacities. For 19 oxide and nitride films the median was 0.8 too, but that range was 0.5 to 1.6, and it predicted the changes between one laboratory's films no better than assuming none. In–Zn and In–Ga–Zn oxides read 0.45 to 0.75, and no oxide of Hf or Zr could be checked. Other temperatures are nearly unchecked, and the cold values can be much lower still, as Si₃N₄'s was at 100 K.", "at_300_k_w_per_m_k": 0.544, "along_x_y_and_z_at_300_k_w_per_m_k": [0.554, 0.518, 0.559], "by_temperature_w_per_m_k": {"100 K": 0.309, "150 K": 0.401, "200 K": 0.467, "250 K": 0.512, "300 K": 0.544, "400 K": 0.582, "500 K": 0.604, "600 K": 0.616}}, "dielectric_response": {"method": "Perturbation theory in r²SCAN+rVV10 by our DFT code, on a shifted 2×2×2 mesh, with the ions' part from the harmonic modes at Γ. One soft mode can dominate that part in a cell.", "known_error": "These weren't themselves checked against measurements. In 356 oxide cells both constants were a median 2% above those of a method in VASP, whose static constant erred by about 25% against measured oxides. That one was 1.6 to 1.8 times too high for five of nine films with much La or Zr, and only 0.4 to 0.6 of the four highest measured constants, those of Nb₂O₅, SrTa₂O₆, LaLuO₃ and a bismuth borate.", "electronic_dielectric_constant": 5.19, "static_dielectric_constant": 51.6, "mean_born_charges_e": {"Bi": 4.36, "O": -2.47, "Te": 4.1}}, "run_times": ["r²SCAN+rVV10 relaxation, perturbation theory with a field and Allen–Feldman sums in our DFT code (98 atoms): 721 s on 16 vCPUs (AMD EPYC)."]}